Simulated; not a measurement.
{"formula": "Y2VO5", "space_group": "C2/c", "property": "refractive index and optical absorption", "method": {"name": "r²SCAN+U by independent particles, moved to HSE06's gap, without excitons, local fields, phonons or spin–orbit coupling", "program": "dft", "known_error": "We have no test on magnets, and in our tests on 54 other crystals with direct gaps over 1.2 eV, it missed the refractive index measured below the gap by 3% on average."}, "notes": ["The onsets share the error of HSE06's gap. In our tests on seven magnetic oxides of Ti or V, HSE06's gap was 0.9 to 2.2 eV wider than the measured one.", "Coordinates of k are in the reciprocal axes of the conventional cell.", "The remaining notes are on the crystal's structure and ground state.", "A crystal with this formula and space group has been made, but this one began from another, predicted structure, and needn't have the same arrangement of atoms.", "r²SCAN+U can choose the wrong magnetic order, or give one to a crystal that really has none.", "A U can give moments to a compound with one d electron that really has none, as it does the metal SrVO₃, and VO₂, whose ions really pair."], "caution": "Some of these results are doubtful; see the notes after them.", "structure": {"cell": {"a": 15.083, "b": 6.828, "c": 10.261, "beta": 121.76}, "sites": [["Y", "8f", 0.0326, 0.2396, 0.4558], ["Y", "8f", 0.1339, 0.1418, 0.8328], ["V", "8f", 0.1856, 0.4037, 0.3102], ["O", "8f", 0.0202, 0.1036, 0.903], ["O", "8f", 0.0781, 0.485, 0.6473], ["O", "8f", 0.1115, 0.191, 0.3084], ["O", "8f", 0.194, 0.1595, 0.6675], ["O", "8f", 0.2064, 0.4299, 0.9577]], "relaxed_in": "r²SCAN+U (U = 1 eV on V)", "starting_structure": "a calculated one from the Open Quantum Materials Database"}, "values": {"refractive_index_at_long_wavelengths": 1.93, "electronic_permittivity": 3.71, "refractive_index_at_589_nm": 1.97, "refractive_index_at_589_nm_by_polarisation": {"along b": 1.94, "along c": 1.95, "perpendicular to the bc plane": 2.01}, "birefringence_at_long_wavelengths": 0.074, "birefringence_at_589_nm": 0.078, "abbe_number": 29, "onset_of_direct_absorption_at_1_per_μm_eV": 2.87, "onset_above_band_gap_eV": 0.09, "onset_of_direct_absorption_at_10_per_μm_eV": 5.66, "direct_absorption_at_589_nm_per_μm": 0, "efficiency_of_an_ideal_solar_cell_0.5_μm_thick_by_direct_absorption_percent": 2.7}, "ground_state": {"method": "r²SCAN+U", "program": "dft", "energy_above_hull_meV_per_atom": 68, "magnetic_order": "ferromagnetic", "kind_of_order_is_decided_in_this_method": false}, "notes_on_the_results": {"notes": ["Every transition is moved up by 1.61 eV, which makes the least direct gap 2.81 eV, as in HSE06. The band gap in HSE06 is 2.78 eV, and without phonons nothing is absorbed between the two.", "The transition across r²SCAN+U's least direct gap, at a point near k = (0, 0.62, 0), is forbidden or nearly so: its Kane energy 2|p|²/m is under 0.01 eV. No transition at that point up to 3.0 eV higher has a mean Kane energy of 1 eV.", "The polarisations' onsets lie close together: their spread, from where one reaches 1 per μm to where all do, is 0.07 eV.", "Up to 10 eV, the mean ε₂, smoothed by 0.1 eV, has a peak of 0.47 at 4.0 eV.", "Sunlight (AM1.5G) offers 3.3 mA/cm² above the band gap of 2.78 eV, of which a film 500 nm thick on a mirror, with no reflection at its front, absorbs 1.2. With only the radiative loss of a perfect absorber with that gap, a film's efficiency would be 2.7%. That is as uncertain as the absorption near the edge.", "The shift exceeds the gap that it corrects, so the strength of the absorption near the edge is uncertain. Where that absorption is strong, the index is uncertain too, even at long wavelengths. In a magnet one shift for all transitions is crude, and those within an ion's own shell, which colour many such crystals, are missing.", "The remaining notes are on the crystal's structure and ground state.", "The magnetic order is undecided, since the lowest states are too close to rank with confidence.", "The gap depends on the order: in r²SCAN+U and on the same k-points, another state, with opposed spins and no net moment, has a gap that is 0.10 eV wider."]}, "run_times": {"this_property": ["HSE06 single point with band energies (32 atoms, 18 k-points, bands at 6 k-points, spin-polarised): 92 s on 16 vCPUs (AMD EPYC).", "r²SCAN+U single point with independent-particle optics (32 atoms, 96 k-points, 48-point k-mesh for the optics, 288 bands, k·p interpolation between the k-points, spin-polarised): 2.1 min on 16 vCPUs (AMD EPYC).", "r²SCAN+U single point with independent-particle optics (32 atoms, 96 k-points, 1 k-point for the optics, 101 empty bands, spin-polarised): 86 s on 16 vCPUs (AMD EPYC).", "Together these used 81 vCPU-minutes."]}}